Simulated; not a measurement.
{"formula": "Hg2GeSiAs4", "space_group": "I-4", "property": "point defect", "of": {"defect": "Ge on Hg's site", "site": ["Hg", "2a", 0, 0, 0]}, "method": {"name": "r²SCAN+rVV10 supercell at one k-point, searched from several starting structures in PBEsol, corrected for its size, and set against HSE06's band edges", "program": "VASP 6.6.1, with our DFT code for the band edges and the permittivity, and pydefect 0.10.1 for the correction", "known_error": "This sort of defect wasn't checked systematically, but donors' levels deeper than 0.1 eV were 0.4 eV from measured ones on average, and anion vacancies' 0.6 eV; formation energies were 0.5 eV off for Schottky and Frenkel pairs, nearly all in halides, and a like calculation of neutral oxygen vacancies was 0.8 eV off; those tests had no host whose gap r²SCAN closes."}, "caution": "Some of these results are doubtful; see the notes after them.", "values": {"host_band_gap_eV": 0.09, "stable_charges": [2, 1, 0], "further_charges_may_be_stable": true, "transition_levels": [{"charges": "+2/+1", "above_valence_band_eV": 0.09, "below_conduction_band_eV": 0.01, "kind": "shallow donor"}, {"charges": "+1/0", "above_valence_band_eV": 0.09, "below_conduction_band_eV": 0.0, "kind": "shallow donor"}], "formation_energy_with_fermi_level_at_valence_band_top_eV": {"+2": 0.31, "+1": 0.39, "0": 0.49}, "formation_energy_with_fermi_level_in_mid_gap_eV": 0.4, "growth_for_these_energies": {"favours_the_defect": "most", "chemical_potentials_from_elements_at_0_K_eV": {"Ge": -0.05, "Hg": 0.0}, "in_equilibrium_with": ["the phases into which the crystal would decompose, in its place", "elemental Hg", "solid GeAs₂ from the Materials Project", "solid GeAs from the Materials Project"]}, "opposite_growth": {"chemical_potentials_from_elements_at_0_K_eV": {"Ge": -0.18, "Hg": 0.0}, "in_equilibrium_with": ["the phases into which the crystal would decompose, in its place", "elemental As", "elemental Hg", "solid GeAs₂ from the Materials Project"], "adds_to_formation_energy_eV": 0.13}}, "structure": {"cell": {"a": 5.916, "c": 11.156}, "sites": [["Hg", "2a", 0, 0, 0], ["Hg", "2c", 0, 0.5, 0.25], ["Ge", "2b", 0, 0, 0.5], ["Si", "2d", 0, 0.5, 0.75], ["As", "8g", 0.2171, 0.2558, 0.6277]], "relaxed_in": "r²SCAN+rVV10", "starting_structure": "a calculated one from the Open Quantum Materials Database"}, "ground_state": {"method": "r²SCAN+rVV10", "program": "our DFT code", "energy_above_hull_meV_per_atom": 47, "magnetic_order": "none"}, "notes_on_the_results": {"notes": ["Charges from +2 to 0 were calculated, in a supercell of 48 atoms whose images lie 10.9 Å apart. There, at one mean-value k-point, away from Γ, VASP relaxed twelve defect structures with PBEsol, and then, with r²SCAN+rVV10, the best at each charge that the defect held. A relaxation stops, often at its first step in the second functional, once it is predicted to gain under 4 meV more in the first or 8 meV in the second, and that gain is counted. One that runs out of steps may have up to 50 meV left. The size correction (after Kumagai and Oba) uses a static permittivity of 24, from our DFT code's perturbation theory with r²SCAN. That functional gives this crystal next to no gap, so the permittivity is a rough one, from a coarse k-mesh that avoids the points of high symmetry. Of two sites it is on the one that is lowest at a charge of +2, by 0.06 eV in PBEsol. Its other charges were started only there, and on another site its levels may differ.", "Aligned by the mean electrostatic potential, HSE06's valence-band top lies 0.12 eV below r²SCAN+rVV10's, and its conduction-band bottom 0.05 eV below r²SCAN+rVV10's, whose gap is 0.02 eV with the supercell's settings. Since its bands meet or nearly do, r²SCAN+rVV10's edges needn't be the same states as HSE06's, so whatever rests on them is rough. Spin–orbit coupling is left out, and may narrow that gap by up to a few tenths of an eV. Unless it is said below, a deep level stays put while those edges move, so its depth changes by that edge's shift.", "The level (+2/+1) is shallow: no deeper state of its electron was found by a search that began in PBEsol, and a hydrogen-like model with a calculated band mass of 0.067 free-electron masses binds it by under 0.01 eV. The level (+1/0) is shallow: no deeper state of its electron was found by a search that began in PBEsol, and a hydrogen-like model with a calculated band mass of 0.067 free-electron masses binds it by under 0.01 eV.", "At a charge of +2, it has 4 As at 2.52 Å, where Hg had 4 As at 2.63 Å.", "These energies put the crystal 47 meV per atom above its competing phases of other formulas, so it is taken as level with them, which narrows the chemical potentials' range or fixes them.", "No run was made at a negative charge, since the search stops where PBEsol shows no level of the defect's own for more electrons, so such a state isn't ruled out.", "The level (+2/+1) lies so near the valence-band top that the charge +2 may not be stable. The level (+1/0) lies so near the valence-band top that the charge +1 may not be stable. With so narrow a gap in r²SCAN the bands are far from parabolic, so the band mass is rough, and so is a shallow level's depth. Only the nearest neighbours are listed, so longer bonds may be left out.", "The remaining notes are on the crystal's structure and ground state.", "The ground state's bands, in r²SCAN+rVV10, touch or overlap only slightly, and that functional can close a real gap."]}, "run_times": {"this_property": ["Our DFT code, r²SCAN single point, 2 runs (8 atoms): 8 s (4×4×4 k-mesh) and 14 s (200 k-points) on 4 vCPUs (AMD EPYC).", "Our DFT code, r²SCAN single point with band energies, 5 runs (8 atoms): from 7 s (5×5×5 k-mesh, bands at 4 k-points) to 30 s (128 k-points, bands at 98 k-points) on 4 vCPUs (AMD EPYC), summing to 80 s.", "Our DFT code, r²SCAN single point with band energies (8 atoms, 128 k-points, bands at 545 k-points): 30 s on 16 vCPUs (AMD EPYC).", "Our DFT code, HSE06 single point with band energies, 4 runs (8 atoms, 75 k-points, bands at 3 k-points): 66 s to 1.8 min each on 16 vCPUs (AMD EPYC), summing to 5.3 min.", "Our DFT code, r²SCAN DFPT permittivity and Born charges with their ground state (8 atoms, 4×4×4 k-mesh): 3.0 min on 16 vCPUs (AMD EPYC).", "Our DFT code, r²SCAN DFPT Γ-point phonons with their ground state (8 atoms, 4×4×4 k-mesh): 11 min on 16 vCPUs (AMD EPYC).", "pydefect, finite-size charge corrections, 9 runs: 2 to 6 s each on 4 vCPUs (AMD EPYC), summing to 23 s.", "Its runs, timed or not, include those on the perfect crystal, and any on an element, but not those behind its hull of competing phases."]}}